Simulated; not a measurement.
{"film": "amorphous In–Zn oxide (In:Zn = 1:5)", "defect": "two H in an oxygen vacancy", "method": "Plane-wave PAW DFT in VASP 6.6.1, with the potentials In_d, Ga_d_GW, Zn, O and H, at 450 eV, in a periodic amorphous cell of about 72 metal atoms, made self-consistent at the one k-point (¼, ¼, ¼). Each run begins with a rough one in PBEsol, which in a charged cell gives a BRMIX warning, as it starts from neutral atoms. Every run is a single point at a structure that r²SCAN relaxed in our DFT code, in a cell that a learned potential had quenched. A defect's structure is a minimum from a search about one site. It needn't be the lowest there, nor its charge the stable one. The cell has one defect for about 100 O, and a uniform background cancels any charge. Its O are matched to the perfect film's by the least movement, which also names any vacant site, and a distance from the defect is from the nearest of that site and its H. r²SCAN and LAK are meta-GGAs, and HSE06 is a screened hybrid. A quadrupole coupling, as NMR sees it, is C_Q = eQV_zz/h, where V_zz is the largest principal value in size of the electric field gradient at the nucleus, with the atoms at rest and no spin. η is that tensor's asymmetry, from 0 to 1, and near 1 the sign of C_Q means little. Q is 2.85783 for ²H, −25.58 for ¹⁷O, 772 for ¹¹⁵In, 107 for ⁷¹Ga and 122 for ⁶⁷Zn, in mb (Pyykkö, Mol. Phys. 116, 1328, 2018), the last good to 8%. The cores are frozen, so their polarisation is left out. The atoms described are any H, any hydroxyl's O, the nearest metal to any H on metal and, where electrons are trapped, the nearby metal or pair of metals whose spheres gain most s electrons in r²SCAN. Beside an H, those must also match the metals that hold the electrons in our DFT code. If that leaves no O or no metal, the most changed one is added, which is that within 4 Å whose 1s level the defect moves most, up or down. In, Ga and Zn count as bonded to O within 2.65, 2.35 and 2.5 Å, and to H within 2.45, 2.2 and 2.25, and H to O within 1.3.", "film's_making": "The film is modelled by 6 cubic, periodic and stoichiometric cells of 150 atoms, with no surface and no hydrogen of their own. A learned potential cooled each from a melt, at 30 K/ps from 1,900 to 700 K, at no pressure. Most compositions were cooled more slowly, but those like this one then tend to crystallise. 2 more of this film's cells were dropped for beginning to crystallise. r²SCAN relaxed the cells to zero pressure, though a cube keeps a shear stress of about 1 GPa, and aged them: it put a vacancy (neutral, and +2) or a proton at each O, or a hydride beside each metal atom, relaxed, undid that and relaxed again, and kept any form that was over 0.04 eV lower with no O–O or metal–metal bond. A wider search can still find lower ones. A sputtered or ALD film isn't made so, and its structure may differ.", "known_errors": "Against PySCF's r²SCAN with all electrons in 11 small molecules, the gradients at In, Ga and Zn were on average 10 to 12% too small with the usual potentials, and 2 to 4% with semicore ones, which free the next s and p shells. With either they were about 4% too small at O, and 3% too large at H. In four cells of amorphous InGaZnO₄, semicore potentials raised In's by 10%, Ga's by 9% and Zn's by 4%. No value here is corrected for that. In five defects' cells with the usual potentials, a cutoff of 600 eV or four k-points moved an element's in r²SCAN by under 1% on average. No larger cell was tried, and no second code has repeated a film.", "lab_check": "Against seven measured couplings of Zn, Ga and O in crystalline oxides and hydroxides, r²SCAN's median miss was 20%, which misses our bar of 15%, LAK's 20% and HSE06's 18%. r²SCAN's were 20 to 26% too small at three Ga, 43% at the one Zn, and up to 17% too large at three O. With semicore potentials, which we tried afterwards, its median miss was 18%. We found none at In or H, or in a film.", "series": "Quadrupole couplings: pairs of H in oxygen vacancies in amorphous In–Zn oxide (In:Zn = 1:5)", "cell": {"name": "cell 4, site 113", "atoms_with_no_defect": "In12 Zn60 O78", "side_Å": 12.29, "film's_density_g/cm³": 5.92}, "charge": "0", "hydrogen_is": "two H on metals", "metals_about_the_vacant_site_in_the_perfect_film": "Zn4", "atoms_within_4_Å_of_the_defect_or_described_below,_by_their_numbers_in_this_cell,_xyz_in_Å": "the vacant site: -0.14 -0.56 0.15; H 149: 0.00 0.00 0.00; H 150: 0.80 -2.26 -0.38; Zn 46: 0.37 -1.05 -1.41; Zn 40: 2.41 -2.69 -0.68; Zn 70: -1.43 0.86 -0.39; Zn 34: 1.55 0.39 0.96; Zn 63: -0.46 -3.86 -1.42; O 112: -2.63 -0.73 -0.30; Zn 39: -2.13 -1.79 1.19; O 137: -0.99 -2.23 -2.25; O 100: -0.77 -3.08 1.53; O 145: 1.18 0.33 -2.42; O 108: 2.95 -0.90 0.59; O 130: 1.58 2.20 0.26; O 77: 1.19 -4.76 -1.41; O 102: -1.53 2.15 1.08; O 140: 3.02 -3.82 0.77; O 124: 1.02 0.18 2.77; O 96: 2.89 -2.43 -2.49; O 73: -1.63 -0.54 2.73; In 2: 0.12 -1.77 2.98; Zn 31: 2.27 1.53 -1.44; O 128: -2.17 1.43 -2.05; Zn 17: 3.28 -2.23 2.01; In 10: -0.85 1.49 3.03; In 6: 1.69 -5.56 0.49; Zn 69: -2.92 -1.90 -1.88; Zn 20: 0.66 3.61 -0.99; Zn 19: -0.41 -2.52 -4.12; Zn 14: 1.96 -4.78 -3.26", "nuclei": [{"nucleus": "²H of atom 149", "is": "an H on metal", "neighbours_(and_how_many_O_each_metal_has)": "Zn at 1.71 Å (3 O), Zn at 1.80 Å (2 O), Zn at 1.86 Å (3 O); nearest O at 2.71 and 2.73 Å", "C_Q_MHz": {"r²SCAN": -0.041, "LAK": -0.042, "HSE06": -0.043}, "η": {"r²SCAN": 0.71, "LAK": 0.7, "HSE06": 0.7}}, {"nucleus": "²H of atom 150", "is": "an H on metal", "neighbours_(and_how_many_O_each_metal_has)": "Zn at 1.66 Å (2 O), Zn at 1.69 Å (3 O); nearest O at 2.59 and 2.60 Å", "C_Q_MHz": {"r²SCAN": 0.045, "LAK": 0.047, "HSE06": 0.047}, "η": {"r²SCAN": 0.65, "LAK": 0.64, "HSE06": 0.67}}, {"nucleus": "¹⁷O of atom 100", "is": "the most changed O within 4 Å", "neighbours_(and_how_many_O_each_metal_has)": "Zn at 1.91 Å (4 O), In at 2.11 Å (5 O), In at 2.14 Å (5 O)", "from_the_defect_Å": 2.6, "in_the_perfect_film": "Zn at 2.01 Å (5 O), In at 2.15 Å (5 O), Zn at 2.21 Å (4 O), In at 2.32 Å (5 O)", "moved_from_there_Å": 0.36, "in_the_perfect_film_in_r²SCAN": {"C_Q_MHz": 3.55, "η": 0.36}, "C_Q_MHz": {"r²SCAN": 3.57, "LAK": 3.4, "HSE06": 3.72}, "η": {"r²SCAN": 0.49, "LAK": 0.47, "HSE06": 0.53}}, {"nucleus": "⁶⁷Zn of atom 70", "is": "the nearest metal to an H on metal", "neighbours": "O at 1.91, 1.95 and 1.99 Å; H at 1.71 Å; nearest metal Zn at 2.82 Å", "from_the_defect_Å": 1.71, "in_the_perfect_film": "O at 1.91, 1.91, 2.01 and 2.03 Å; nearest metal Zn at 2.64 Å", "moved_from_there_Å": 0.11, "in_the_perfect_film_in_r²SCAN": {"C_Q_MHz": -19.0, "η": 0.88}, "C_Q_MHz": {"r²SCAN": 19.6, "LAK": 20.0, "HSE06": 20.0}, "η": {"r²SCAN": 0.6, "LAK": 0.59, "HSE06": 0.63}}, {"nucleus": "⁶⁷Zn of atom 46", "is": "the nearest metal to an H on metal", "neighbours": "O at 1.89 and 1.98 Å; H at 1.66 and 1.80 Å; nearest metal Zn at 2.72 Å", "from_the_defect_Å": 1.66, "in_the_perfect_film": "O at 1.89, 1.94, 1.94 and 2.24 Å; nearest metal Zn at 2.64 Å", "moved_from_there_Å": 0.59, "in_the_perfect_film_in_r²SCAN": {"C_Q_MHz": 31.7, "η": 0.51}, "C_Q_MHz": {"r²SCAN": -26.9, "LAK": -27.3, "HSE06": -27.9}, "η": {"r²SCAN": 0.88, "LAK": 0.89, "HSE06": 0.86}}], "other_atoms_within_4_Å": {"columns": "the atom (and its neighbours), its distance from the defect in Å, C_Q in MHz in the perfect film in r²SCAN, the same here in r²SCAN, LAK and HSE06, and η here in r²SCAN", "rows": ["Zn 40 (3 O and 1 H, was 4 O) 1.69 -37.1 28.1 28.9 29.3 0.91", "Zn 34 (3 O and 1 H, was 4 O) 1.86 5.4 30.5 30.7 31.0 0.10", "Zn 63 (3 O, was 4 O) 2.29 13.9 49.1 50.0 49.7 0.36", "O 112 (Zn4) 2.54 1.19 -0.96 -0.96 -1.00 0.99", "Zn 39 (4 O, was 5 O) 2.56 -18.4 -25.4 -25.5 -26.6 0.69", "O 137 (Zn4) 2.59 -1.52 0.94 0.92 0.92 0.78", "O 145 (InZn2, was InZn3) 2.71 2.24 4.26 3.93 4.44 0.36", "O 108 (Zn4) 2.72 -1.79 -2.13 -2.03 -2.18 0.70", "O 130 (Zn4) 2.73 4.31 4.43 4.19 4.55 0.20", "O 77 (InZn2, was InZn3) 2.73 2.61 4.82 4.63 4.98 0.63", "O 102 (InZn3) 2.85 2.06 1.95 1.76 2.07 0.33", "O 140 (InZn3) 2.94 -1.22 -1.86 -1.76 -1.96 0.29", "O 124 (In2Zn2) 2.96 1.71 2.27 2.15 2.28 0.61", "O 96 (Zn3, was Zn4) 2.97 3.60 3.42 3.24 3.55 0.35", "O 73 (In2Zn2) 2.97 -2.67 2.59 2.44 2.74 0.46", "In 2 (5 O) 3.08 -276 -188 -187 -200 0.76", "Zn 31 (4 O) 3.09 -16.5 18.1 18.4 18.4 0.28", "O 128 (Zn4) 3.31 3.76 2.55 2.46 2.62 0.25", "Zn 17 (4 O) 3.44 15.5 14.8 15.1 15.1 0.68", "In 10 (6 O) 3.48 118 117 117 123 0.64", "In 6 (5 O) 3.52 120 -101 -100 -107 0.71", "Zn 69 (4 O) 3.70 -13.0 16.0 16.4 16.5 0.74", "Zn 20 (4 O) 3.80 32.6 32.3 32.9 32.9 0.52", "Zn 19 (4 O) 3.94 -17.7 -16.3 -16.5 -17.1 0.15", "Zn 14 (4 O, was 5 O) 4.00 8.9 -10.0 -10.3 -10.5 0.66"]}, "run_times": ["r²SCAN ground state, with core levels and field gradients, in VASP, 2 runs (150 to 151 atoms): 333 to 481 s each on 16 vCPUs (AMD EPYC, Intel Xeon).", "LAK ground state, with core levels and field gradients, in VASP (151 atoms): 603 s on 16 vCPUs (AMD EPYC).", "HSE06 ground state, with core levels and field gradients, in VASP (151 atoms): 1,517 s on 16 vCPUs (AMD EPYC)."]}